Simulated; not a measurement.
{"formula": "Ag2GaAlSe4", "space_group": "I-4", "property": "point defect", "of": {"defect": "N on Se's site"}, "method": {"name": "HSE06 supercell at one k-point, with the atoms held where r²SCAN+rVV10 left them after a search in PBEsol, and corrected for its size", "program": "VASP 6.6.1, with our DFT code for the band gap and the permittivities, and pydefect 0.10.1 for the correction", "known_error": "Only two deep acceptors' levels were checked, which were 0.06 and 0.13 eV deeper than measured."}, "notes": ["Charges from +1 to −1 were calculated, in a supercell of 48 atoms whose images lie 10.9 Å apart. There, at one mean-value k-point, away from Γ, VASP relaxed eight defect structures with PBEsol, and then, with r²SCAN+rVV10, the best at each charge that the defect held. A relaxation stops, often at its first step in the second functional, once it is predicted to gain under 4 meV more in the first or 8 meV in the second, and that gain is counted. One that runs out of steps may have up to 50 meV left. The size correction (after Kumagai and Oba) uses a static permittivity of 9.2 to 9.4 by axis.", "Only the nearest neighbours are listed, so longer bonds may be left out.", "The remaining notes are on the crystal's structure and ground state.", "r²SCAN+rVV10 puts Cu's and Ag's filled d levels too high, so such a compound's gap is typically 0.6 to 1.1 eV too narrow, and can close."], "caution": "Some of these results are doubtful; see the notes after them.", "values": {"host_band_gap_eV": 1.88, "stable_charges": [0, -1], "transition_levels": [{"charges": "0/-1", "above_valence_band_eV": 0.18, "below_conduction_band_eV": 1.71}]}, "structure": {"cell": {"a": 5.985, "c": 10.886}, "sites": [["Ag", "2a", 0, 0, 0], ["Ag", "2c", 0, 0.5, 0.25], ["Ga", "2b", 0, 0, 0.5], ["Al", "2d", 0, 0.5, 0.75], ["Se", "8g", 0.2163, 0.2509, 0.6259]], "relaxed_in": "r²SCAN+rVV10", "starting_structure": "a calculated one from the Open Quantum Materials Database"}, "ground_state": {"method": "r²SCAN+rVV10", "program": "our DFT code", "energy_above_hull_meV_per_atom": 1, "magnetic_order": "none"}, "notes_on_the_results": {"notes": ["VASP then ran HSE06 on three of the defect's structures and on the perfect cell, with the atoms held. Those are the states that were stable in r²SCAN or might become so, and the hybrid hasn't tested any other charge. The valence-band top is the perfect cell's highest level, moved by r²SCAN's step from its k-point to the true top, and the gap of 1.9 eV is HSE06's by our DFT code.", "As the Fermi level rises through the gap, the defect's charge goes from 0 to −1. (0/−1) lies 0.18 eV above the valence-band top and 1.71 eV below the conduction-band bottom. No positive state was found to be stable in the gap (though the crossing (+1/0) lies only 0.29 eV inside the valence band).", "Counting from the valence-band top, the study from r²SCAN+rVV10's energies, in the same gap, has (0/−1) at 0.39 eV. Not all of that study's levels are settled.", "At a charge of −1, it has 1 Al at 1.81 Å, 1 Ga at 1.87 Å and 2 Ag at 2.26 Å, where Se had 1 Al at 2.39 Å, 1 Ga at 2.41 Å and 2 Ag at 2.64 Å, and lies 0.3 Å off the site. At a charge of 0, with one unpaired electron, it has 1 Al at 1.82 Å, 1 Ga at 1.89 Å and 2 Ag at 2.24 Å, where Se had 1 Al at 2.39 Å, 1 Ga at 2.41 Å and 2 Ag at 2.64 Å, and lies 0.3 Å off the site."]}, "run_times": {"this_property": ["Our DFT code, r²SCAN single point, 2 runs (8 atoms): 8 s (4×4×4 k-mesh) and 15 s (200 k-points) on 4 vCPUs (AMD EPYC).", "Our DFT code, r²SCAN single point with band energies, 3 runs (8 atoms): from 9 s (4×4×4 k-mesh, bands at 3 k-points) to 21 s (4×4×4 k-mesh, bands at 62 k-points) on 4 vCPUs (AMD EPYC), summing to 40 s.", "Our DFT code, HSE06 single point with band energies (8 atoms, 75 k-points, bands at 2 k-points): 57 s on 16 vCPUs (AMD EPYC).", "Our DFT code, r²SCAN DFPT Γ-point phonons, permittivity and Born charges with their ground state (8 atoms, 128 k-points, further k-points of its own for the field's response): 78 s on 16 vCPUs (AMD EPYC).", "pydefect, finite-size charge corrections, 15 runs: 2 to 3 s each on 4 vCPUs, summing to 34 s.", "Its runs, timed or not, include those on the perfect crystal, and the semilocal search for the defect's structures."]}}